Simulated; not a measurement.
{"material": "amorphous Ti₀.₉La₀.₁O₁.₉₅ on 4H-SiC", "family": "amorphous insulators on GaN and silicon carbide", "design": {"channel": "4H-SiC", "host": "Ti", "guest": "La", "share": 0.1, "nitrogen": 0}, "what": "one periodic stack of amorphous Ti₀.₉La₀.₁O₁.₉₅ and 4H-SiC(0001), with two interfaces", "formula": "La4Ti31C120H24O80Si120", "method": "Quenched from the melt with the learned potential PET-MAD, and partly relaxed in r²SCAN with the channel's inner planes held. The barriers use this stack's line-up, HSE06 edges for the channel, and dielectric-dependent PBE0 edges for the vibrating glass. The channel is two mirrored halves, whose backs are capped with hydrogen and face each other across a gap.", "check_against_measurements": {"summary": "Barriers for holes were compared with 18 photoemission values from three groups, mostly of simple oxides on GaN. A change of insulator within one group's values was 0.63 eV off, against 1.03 eV for predicting no change, but among the metal oxides alone it was hardly better than predicting no change. Barriers for electrons failed the same check (1.6 eV off, no better than no change), and oxynitrides, the interface's own dipole and the other properties are unchecked.", "properties": {"barrier for holes": {"bar": "missed, with an error in a change of 0.63 eV, where 0.5 was allowed and predicting no change gives 1.03", "least_change_taken_as_resolved": "0.65 eV"}}, "failed": {"barrier for electrons": "an error in a change of 1.63 eV, against a bar of 0.50 and 1.60 for predicting no change"}}, "known_limit": "Against 12 measured cases on GaN and SiC, ten of this method's conduction edges were within about 0.8 eV, as often high as low. MgO's was about 3 eV too low, and that of an oxide of Al and Ti 1.5 eV too high. So a change in the barrier for electrons between insulators was no better than predicting none.", "caveats": ["By our own rule, a cell is partly crystallised if its cations' strongest Bragg peak is over half a perfect crystal's. Glassy ones have 0.15 to 0.4 of it, and some lie between.", "The hybrid's gaps of these glasses can miss those of real films by about 2 eV either way. Silica's is 9.9 eV against a measured 8.9 (Afanas'ev and Stesmans, 2000), and MgO's barriers on GaN are 2.3 eV for holes and 0.1 for electrons, against a measured 1.2 and 2.8 (Supardan and colleagues, 2019)."], "quench_ps": 13.8, "partly_crystallised": false, "strongest_bragg_peak_of_the_cations": 0.293, "barriers_ev": {"electrons": -0.376, "holes": 1.993}, "r2scan_gap_at_one_k_point_ev": 0.826, "largest_force_left_ev_angstrom": 0.378, "structure_from_learned_potential": {"lattice_angstrom": [[9.228, 5.328, 0.0], [-9.228, 5.328, 0.0], [0.0, 0.0, 44.613]], "sites_fractional": [["Si", 0.9998, 0.5054, 0.6146], ["Si", 0.1676, 0.8352, 0.6139], ["Si", 0.9962, 0.9999, 0.6139], ["Si", 0.1622, 0.3292, 0.6155], ["Si", 0.332, 0.6701, 0.6148], ["Si", 0.3302, 0.1692, 0.6131], ["Si", 0.4972, 0.5079, 0.615], ["Si", 0.6688, 0.8386, 0.6147], ["Si", 0.4973, 0.0061, 0.6151], ["Si", 0.6632, 0.3381, 0.6158], ["Si", 0.829, 0.6656, 0.6148], ["Si", 0.8327, 0.1717, 0.6163], ["C", 0.1675, 0.6696, 0.5997], ["C", 0.3322, 0.0036, 0.5995], ["C", 0.163, 0.1657, 0.5997], ["C", 0.3281, 0.5008, 0.6011], ["C", 0.5002, 0.8378, 0.6013], ["C", 0.4977, 0.3387, 0.6008], ["C", 0.6657, 0.6705, 0.6001], ["C", 0.8323, 0.0041, 0.6004], ["C", 0.6646, 0.1709, 0.6016], ["C", 0.8302, 0.5008, 0.6005], ["C", 0.9977, 0.8327, 0.601], ["C", 0.9997, 0.3363, 0.6008], ["Si", 0.167, 0.6668, 0.5578], ["Si", 0.3333, 0.0005, 0.5577], ["Si", 0.1657, 0.1665, 0.5577], ["Si", 0.3319, 0.5, 0.5584], ["Si", 0.5001, 0.8342, 0.5584], ["Si", 0.5, 0.3346, 0.5582], ["Si", 0.6665, 0.6673, 0.558], ["Si", 0.8331, 0.0009, 0.5582], ["Si", 0.6665, 0.1676, 0.5587], ["Si", 0.8324, 0.4997, 0.5582], ["Si", 0.9994, 0.8329, 0.5582], ["Si", 0.0, 0.3337, 0.5585], ["C", 0.1667, 0.5, 0.5438], ["C", 0.3333, 0.8333, 0.5438], ["C", 0.1667, 1.0, 0.5438], ["C", 0.3333, 0.3333, 0.5438], ["C", 0.5, 0.6667, 0.5438], ["C", 0.5, 0.1667, 0.5438], ["C", 0.6667, 0.5, 0.5438], ["C", 0.8333, 0.8333, 0.5438], ["C", 0.6667, 1.0, 0.5438], ["C", 0.8333, 0.3333, 0.5438], ["C", 0.0, 0.6667, 0.5438], ["C", 0.0, 0.1667, 0.5438], ["Si", 0.1667, 0.5, 0.5014], ["Si", 0.3333, 0.8333, 0.5014], ["Si", 0.1667, 1.0, 0.5014], ["Si", 0.3333, 0.3333, 0.5014], ["Si", 0.5, 0.6667, 0.5014], ["Si", 0.5, 0.1667, 0.5014], ["Si", 0.6667, 0.5, 0.5014], ["Si", 0.8333, 0.8333, 0.5014], ["Si", 0.6667, 1.0, 0.5014], ["Si", 0.8333, 0.3333, 0.5014], ["Si", 0.0, 0.6667, 0.5014], ["Si", 0.0, 0.1667, 0.5014], ["C", 0.1667, 0.6667, 0.4873], ["C", 0.3333, 0.0, 0.4873], ["C", 0.1667, 0.1667, 0.4873], ["C", 0.3333, 0.5, 0.4873], ["C", 0.5, 0.8333, 0.4873], ["C", 0.5, 0.3333, 0.4873], ["C", 0.6667, 0.6667, 0.4873], ["C", 0.8333, 0.0, 0.4873], ["C", 0.6667, 0.1667, 0.4873], ["C", 0.8333, 0.5, 0.4873], ["C", 0.0, 0.8333, 0.4873], ["C", 0.0, 0.3333, 0.4873], ["Si", 0.1667, 0.6667, 0.4449], ["Si", 0.3333, 0.0, 0.4449], ["Si", 0.1667, 0.1667, 0.4449], ["Si", 0.3333, 0.5, 0.4449], ["Si", 0.5, 0.8333, 0.4449], ["Si", 0.5, 0.3333, 0.4449], ["Si", 0.6667, 0.6667, 0.4449], ["Si", 0.8333, 0.0, 0.4449], ["Si", 0.6667, 0.1667, 0.4449], ["Si", 0.8333, 0.5, 0.4449], ["Si", 0.0, 0.8333, 0.4449], ["Si", 0.0, 0.3333, 0.4449], ["C", 1.0, 0.5, 0.431], ["C", 0.1667, 0.8333, 0.431], ["C", 0.0, 0.0, 0.431], ["C", 0.1667, 0.3333, 0.431], ["C", 0.3333, 0.6667, 0.431], ["C", 0.3333, 0.1667, 0.431], ["C", 0.5, 0.5, 0.431], ["C", 0.6667, 0.8333, 0.431], ["C", 0.5, 1.0, 0.431], ["C", 0.6667, 0.3333, 0.431], ["C", 0.8333, 0.6667, 0.431], ["C", 0.8333, 0.1667, 0.431], ["Si", 1.0, 0.5, 0.3885], ["Si", 0.1667, 0.8333, 0.3885], ["Si", 0.0, 0.0, 0.3885], ["Si", 0.1667, 0.3333, 0.3885], ["Si", 0.3333, 0.6667, 0.3885], ["Si", 0.3333, 0.1667, 0.3885], ["Si", 0.5, 0.5, 0.3885], ["Si", 0.6667, 0.8333, 0.3885], ["Si", 0.5, 1.0, 0.3885], ["Si", 0.6667, 0.3333, 0.3885], ["Si", 0.8333, 0.6667, 0.3885], ["Si", 0.8333, 0.1667, 0.3885], ["C", 0.1667, 0.6667, 0.3744], ["C", 0.3333, 0.0, 0.3744], ["C", 0.1667, 0.1667, 0.3744], ["C", 0.3333, 0.5, 0.3744], ["C", 0.5, 0.8333, 0.3744], ["C", 0.5, 0.3333, 0.3744], ["C", 0.6667, 0.6667, 0.3744], ["C", 0.8333, 0.0, 0.3744], ["C", 0.6667, 0.1667, 0.3744], ["C", 0.8333, 0.5, 0.3744], ["C", 0.0, 0.8333, 0.3744], ["C", 0.0, 0.3333, 0.3744], ["H", 0.1667, 0.6667, 0.3504], ["H", 0.3333, 0.0, 0.3504], ["H", 0.1667, 0.1667, 0.3504], ["H", 0.3333, 0.5, 0.3504], ["H", 0.5, 0.8333, 0.3504], ["H", 0.5, 0.3333, 0.3504], ["H", 0.6667, 0.6667, 0.3504], ["H", 0.8333, 0.0, 0.3504], ["H", 0.6667, 0.1667, 0.3504], ["H", 0.8333, 0.5, 0.3504], ["H", 0.0, 0.8333, 0.3504], ["H", 0.0, 0.3333, 0.3504], ["Si", 0.0033, 0.5041, 0.0051], ["Si", 0.1634, 0.8379, 0.9985], ["Si", 0.001, 0.0058, 0.9988], ["Si", 0.1736, 0.3403, 0.9998], ["Si", 0.3347, 0.6704, 0.9992], ["Si", 0.341, 0.1729, 0.9994], ["Si", 0.5022, 0.5028, 0.001], ["Si", 0.6664, 0.8373, 0.9979], ["Si", 0.5037, 0.0051, 0.9992], ["Si", 0.67, 0.3356, 0.9994], ["Si", 0.8362, 0.6729, 0.9994], ["Si", 0.8368, 0.1708, 0.9995], ["C", 0.1682, 0.6728, 0.014], ["C", 0.334, 0.0022, 0.0129], ["C", 0.1711, 0.171, 0.0132], ["C", 0.3362, 0.5052, 0.0148], ["C", 0.5008, 0.8374, 0.0137], ["C", 0.5054, 0.337, 0.0148], ["C", 0.6693, 0.6709, 0.0134], ["C", 0.8344, 0.0034, 0.0135], ["C", 0.67, 0.1704, 0.0142], ["C", 0.8347, 0.5038, 0.0139], ["C", 0.0003, 0.8387, 0.0141], ["C", 0.0048, 0.337, 0.0145], ["Si", 0.1673, 0.6682, 0.0566], ["Si", 0.3333, 0.0003, 0.0557], ["Si", 0.1676, 0.1672, 0.0558], ["Si", 0.334, 0.5009, 0.0565], ["Si", 0.5005, 0.8342, 0.0558], ["Si", 0.5008, 0.3335, 0.0565], ["Si", 0.6673, 0.668, 0.0559], ["Si", 0.833, 0.0001, 0.0558], ["Si", 0.6668, 0.1667, 0.0562], ["Si", 0.8331, 0.5005, 0.0567], ["Si", 1.0, 0.8347, 0.0561], ["Si", 0.0009, 0.3336, 0.0569], ["C", 0.1667, 0.5, 0.0704], ["C", 0.3333, 0.8333, 0.0704], ["C", 0.1667, 1.0, 0.0704], ["C", 0.3333, 0.3333, 0.0704], ["C", 0.5, 0.6667, 0.0704], ["C", 0.5, 0.1667, 0.0704], ["C", 0.6667, 0.5, 0.0704], ["C", 0.8333, 0.8333, 0.0704], ["C", 0.6667, 1.0, 0.0704], ["C", 0.8333, 0.3333, 0.0704], ["C", 0.0, 0.6667, 0.0704], ["C", 0.0, 0.1667, 0.0704], ["Si", 0.1667, 0.5, 0.1129], ["Si", 0.3333, 0.8333, 0.1129], ["Si", 0.1667, 1.0, 0.1129], ["Si", 0.3333, 0.3333, 0.1129], ["Si", 0.5, 0.6667, 0.1129], ["Si", 0.5, 0.1667, 0.1129], ["Si", 0.6667, 0.5, 0.1129], ["Si", 0.8333, 0.8333, 0.1129], ["Si", 0.6667, 1.0, 0.1129], ["Si", 0.8333, 0.3333, 0.1129], ["Si", 0.0, 0.6667, 0.1129], ["Si", 0.0, 0.1667, 0.1129], ["C", 0.1667, 0.6667, 0.127], ["C", 0.3333, 0.0, 0.127], ["C", 0.1667, 0.1667, 0.127], ["C", 0.3333, 0.5, 0.127], ["C", 0.5, 0.8333, 0.127], ["C", 0.5, 0.3333, 0.127], ["C", 0.6667, 0.6667, 0.127], ["C", 0.8333, 0.0, 0.127], ["C", 0.6667, 0.1667, 0.127], ["C", 0.8333, 0.5, 0.127], ["C", 0.0, 0.8333, 0.127], ["C", 0.0, 0.3333, 0.127], ["Si", 0.1667, 0.6667, 0.1693], ["Si", 0.3333, 0.0, 0.1693], ["Si", 0.1667, 0.1667, 0.1693], ["Si", 0.3333, 0.5, 0.1693], ["Si", 0.5, 0.8333, 0.1693], ["Si", 0.5, 0.3333, 0.1693], ["Si", 0.6667, 0.6667, 0.1693], ["Si", 0.8333, 0.0, 0.1693], ["Si", 0.6667, 0.1667, 0.1693], ["Si", 0.8333, 0.5, 0.1693], ["Si", 0.0, 0.8333, 0.1693], ["Si", 0.0, 0.3333, 0.1693], ["C", 1.0, 0.5, 0.1833], ["C", 0.1667, 0.8333, 0.1833], ["C", 0.0, 0.0, 0.1833], ["C", 0.1667, 0.3333, 0.1833], ["C", 0.3333, 0.6667, 0.1833], ["C", 0.3333, 0.1667, 0.1833], ["C", 0.5, 0.5, 0.1833], ["C", 0.6667, 0.8333, 0.1833], ["C", 0.5, 1.0, 0.1833], ["C", 0.6667, 0.3333, 0.1833], ["C", 0.8333, 0.6667, 0.1833], ["C", 0.8333, 0.1667, 0.1833], ["Si", 1.0, 0.5, 0.2257], ["Si", 0.1667, 0.8333, 0.2257], ["Si", 0.0, 0.0, 0.2257], ["Si", 0.1667, 0.3333, 0.2257], ["Si", 0.3333, 0.6667, 0.2257], ["Si", 0.3333, 0.1667, 0.2257], ["Si", 0.5, 0.5, 0.2257], ["Si", 0.6667, 0.8333, 0.2257], ["Si", 0.5, 1.0, 0.2257], ["Si", 0.6667, 0.3333, 0.2257], ["Si", 0.8333, 0.6667, 0.2257], ["Si", 0.8333, 0.1667, 0.2257], ["C", 0.1667, 0.6667, 0.2399], ["C", 0.3333, 0.0, 0.2399], ["C", 0.1667, 0.1667, 0.2399], ["C", 0.3333, 0.5, 0.2399], ["C", 0.5, 0.8333, 0.2399], ["C", 0.5, 0.3333, 0.2399], ["C", 0.6667, 0.6667, 0.2399], ["C", 0.8333, 0.0, 0.2399], ["C", 0.6667, 0.1667, 0.2399], ["C", 0.8333, 0.5, 0.2399], ["C", 0.0, 0.8333, 0.2399], ["C", 0.0, 0.3333, 0.2399], ["H", 0.1667, 0.6667, 0.2639], ["H", 0.3333, 0.0, 0.2639], ["H", 0.1667, 0.1667, 0.2639], ["H", 0.3333, 0.5, 0.2639], ["H", 0.5, 0.8333, 0.2639], ["H", 0.5, 0.3333, 0.2639], ["H", 0.6667, 0.6667, 0.2639], ["H", 0.8333, 0.0, 0.2639], ["H", 0.6667, 0.1667, 0.2639], ["H", 0.8333, 0.5, 0.2639], ["H", 0.0, 0.8333, 0.2639], ["H", 0.0, 0.3333, 0.2639], ["Ti", 0.9882, 0.7848, 0.9344], ["O", 0.8924, 0.1654, 0.9051], ["O", 0.6478, 0.3452, 0.6528], ["O", 0.0758, 0.8262, 0.7623], ["Ti", 0.6986, 0.1793, 0.8053], ["O", 0.8154, 0.6579, 0.6515], ["O", 0.787, 0.9802, 0.8578], ["O", 0.9808, 0.6363, 0.9116], ["Ti", 0.5193, 0.1706, 0.9364], ["Ti", 0.3385, 0.8478, 0.6735], ["Ti", 0.2676, 0.0975, 0.8954], ["O", 0.6966, 0.8, 0.8158], ["O", 0.7805, 0.3957, 0.708], ["La", 0.3479, 0.3597, 0.7386], ["Ti", 0.5103, 0.9049, 0.7404], ["O", 0.0688, 0.0735, 0.8766], ["O", 0.5423, 0.9864, 0.8161], ["O", 0.3963, 0.5073, 0.9123], ["Ti", 0.4798, 0.2292, 0.681], ["O", 0.0655, 0.5509, 0.7972], ["O", 0.3551, 0.8373, 0.7665], ["O", 0.6546, 0.8358, 0.9622], ["O", 0.5586, 0.9356, 0.8785], ["O", 0.5249, 0.5395, 0.7874], ["Ti", 0.3848, 0.2016, 0.8208], ["O", 0.4513, 0.4155, 0.8475], ["O", 0.3018, 0.295, 0.8006], ["O", 0.1421, 0.8985, 0.9021], ["O", 0.3332, 0.1242, 0.857], ["O", 0.5111, 0.0261, 0.9626], ["O", 0.3905, 0.6653, 0.8263], ["O", 0.7545, 0.524, 0.8236], ["Ti", 0.7275, 0.1119, 0.8793], ["O", 0.8369, 0.1799, 0.6521], ["O", 0.232, 0.7857, 0.8364], ["O", 0.8715, 0.9245, 0.7632], ["O", 0.6784, 0.6909, 0.6974], ["O", 0.487, 0.4876, 0.965], ["O", 0.5715, 0.6884, 0.8736], ["Ti", 0.3901, 0.4923, 0.8183], ["O", 0.5698, 0.2564, 0.8106], ["Ti", 0.054, 0.9691, 0.7779], ["Ti", 0.9425, 0.0847, 0.7302], ["Ti", 0.6639, 0.2595, 0.7362], ["O", 0.3235, 0.1701, 0.6501], ["O", 0.2877, 0.0293, 0.7988], ["O", 0.1182, 0.1399, 0.7599], ["Ti", 0.8189, 0.8714, 0.6822], ["O", 0.1849, 0.179, 0.9219], ["O", 0.3446, 0.6885, 0.6525], ["O", 0.1, 0.2398, 0.707], ["Ti", 0.34, 0.3583, 0.9401], ["O", 0.6784, 0.2148, 0.9086], ["O", 0.9096, 0.6745, 0.7062], ["Ti", 0.4873, 0.6548, 0.681], ["O", 0.7066, 0.5235, 0.8865], ["O", 0.4509, 0.3051, 0.9093], ["O", 0.2625, 0.7031, 0.8957], ["O", 0.1562, 0.3918, 0.7697], ["Ti", 0.1575, 0.5794, 0.83], ["O", 0.4785, 0.0095, 0.6521], ["La", 0.4797, 0.7692, 0.9255], ["Ti", 0.9909, 0.4091, 0.7631], ["O", 0.1887, 0.8352, 0.6499], ["O", 0.7909, 0.3653, 0.7755], ["O", 0.6282, 0.0891, 0.7603], ["O", 0.6807, 0.3347, 0.9626], ["O", 0.5776, 0.7954, 0.7553], ["O", 0.6796, 0.842, 0.6517], ["O", 0.1853, 0.3486, 0.9633], ["Ti", 0.98, 0.0647, 0.9221], ["O", 0.1404, 0.8324, 0.9624], ["O", 0.9983, 0.0087, 0.9625], ["O", 0.0047, 0.9781, 0.7043], ["O", 0.1556, 0.303, 0.6521], ["O", 0.5564, 0.332, 0.7544], ["O", 0.3657, 0.5352, 0.7063], ["Ti", 0.7444, 0.5398, 0.6861], ["O", 0.9917, 0.9957, 0.651], ["O", 0.9015, 0.2448, 0.7372], ["O", 0.0027, 0.52, 0.6503], ["O", 0.0565, 0.55, 0.7349], ["Ti", 0.0901, 0.2532, 0.8001], ["O", 0.7523, 0.2153, 0.845], ["Ti", 0.5852, 0.8196, 0.8482], ["O", 0.8492, 0.6733, 0.963], ["Ti", 0.8466, 0.5823, 0.8575], ["O", 0.3223, 0.6688, 0.9636], ["O", 0.4919, 0.5328, 0.651], ["O", 0.0129, 0.553, 0.8588], ["Ti", 0.6931, 0.752, 0.7774], ["O", 0.7787, 0.9849, 0.7072], ["Ti", 0.14, 0.7428, 0.882], ["Ti", 0.9417, 0.9522, 0.8517], ["O", 0.944, 0.778, 0.8548], ["O", 0.5466, 0.4045, 0.6985], ["Ti", 0.5201, 0.4806, 0.8859], ["O", 0.9076, 0.2231, 0.7981], ["O", 0.8911, 0.8753, 0.9144], ["O", 0.1763, 0.4047, 0.8295], ["O", 0.3014, 0.1743, 0.7029], ["La", 0.8922, 0.3724, 0.9324], ["Ti", 0.0711, 0.7301, 0.7278], ["Ti", 0.6818, 0.4651, 0.7847], ["O", 0.3948, 0.043, 0.9114], ["La", 0.9774, 0.3603, 0.6851], ["O", 0.4736, 0.8261, 0.7012], ["Ti", 0.149, 0.1436, 0.6782], ["Ti", 0.3513, 0.8979, 0.8042], ["O", 0.2344, 0.8414, 0.7071], ["O", 0.7768, 0.6363, 0.7674], ["O", 0.0328, 0.0449, 0.8153], ["O", 0.3704, 0.1947, 0.9631], ["O", 0.8567, 0.1936, 0.9639], ["O", 0.5292, 0.1307, 0.7091]]}, "structure_after_r2scan": {"lattice_angstrom": [[9.228, 5.328, 0.0], [-9.228, 5.328, 0.0], [0.0, 0.0, 44.613]], "sites_fractional": [["Si", 0.9986, 0.499, 0.6151], ["Si", 0.1674, 0.8307, 0.6141], ["Si", 0.9955, 0.9954, 0.6129], ["Si", 0.1607, 0.3235, 0.6155], ["Si", 0.331, 0.6648, 0.6144], ["Si", 0.3295, 0.1645, 0.6125], ["Si", 0.496, 0.5018, 0.6143], ["Si", 0.6671, 0.8326, 0.6141], ["Si", 0.4961, 0.0004, 0.6148], ["Si", 0.6628, 0.3338, 0.6152], ["Si", 0.8287, 0.6622, 0.6148], ["Si", 0.8309, 0.166, 0.6159], ["C", 0.1657, 0.6646, 0.6001], ["C", 0.3313, 0.999, 0.5996], ["C", 0.1627, 0.1618, 0.5994], ["C", 0.327, 0.4959, 0.6012], ["C", 0.499, 0.8332, 0.6012], ["C", 0.4971, 0.334, 0.6006], ["C", 0.6648, 0.6654, 0.5999], ["C", 0.831, 0.9995, 0.6002], ["C", 0.6635, 0.1665, 0.6015], ["C", 0.8304, 0.4977, 0.6009], ["C", 0.9978, 0.8287, 0.601], ["C", 0.9985, 0.3314, 0.6009], ["Si", 0.1666, 0.666, 0.558], ["Si", 0.333, 0.9996, 0.5576], ["Si", 0.1657, 0.1659, 0.5575], ["Si", 0.3314, 0.499, 0.5583], ["Si", 0.5, 0.8336, 0.5583], ["Si", 0.4999, 0.3338, 0.558], ["Si", 0.6665, 0.6663, 0.5579], ["Si", 0.8329, 0.0002, 0.558], ["Si", 0.6661, 0.1668, 0.5586], ["Si", 0.8325, 0.4993, 0.5583], ["Si", 0.9995, 0.832, 0.5581], ["Si", 0.0, 0.333, 0.5585], ["C", 0.1667, 0.5, 0.5438], ["C", 0.3333, 0.8333, 0.5438], ["C", 0.1667, 1.0, 0.5438], ["C", 0.3333, 0.3333, 0.5438], ["C", 0.5, 0.6667, 0.5438], ["C", 0.5, 0.1667, 0.5438], ["C", 0.6667, 0.5, 0.5438], ["C", 0.8333, 0.8333, 0.5438], ["C", 0.6667, 1.0, 0.5438], ["C", 0.8333, 0.3333, 0.5438], ["C", 0.0, 0.6667, 0.5438], ["C", 0.0, 0.1667, 0.5438], ["Si", 0.1667, 0.5, 0.5014], ["Si", 0.3333, 0.8333, 0.5014], ["Si", 0.1667, 1.0, 0.5014], ["Si", 0.3333, 0.3333, 0.5014], ["Si", 0.5, 0.6667, 0.5014], ["Si", 0.5, 0.1667, 0.5014], ["Si", 0.6667, 0.5, 0.5014], ["Si", 0.8333, 0.8333, 0.5014], ["Si", 0.6667, 1.0, 0.5014], ["Si", 0.8333, 0.3333, 0.5014], ["Si", 0.0, 0.6667, 0.5014], ["Si", 0.0, 0.1667, 0.5014], ["C", 0.1667, 0.6667, 0.4873], ["C", 0.3333, 0.0, 0.4873], ["C", 0.1667, 0.1667, 0.4873], ["C", 0.3333, 0.5, 0.4873], ["C", 0.5, 0.8333, 0.4873], ["C", 0.5, 0.3333, 0.4873], ["C", 0.6667, 0.6667, 0.4873], ["C", 0.8333, 0.0, 0.4873], ["C", 0.6667, 0.1667, 0.4873], ["C", 0.8333, 0.5, 0.4873], ["C", 0.0, 0.8333, 0.4873], ["C", 0.0, 0.3333, 0.4873], ["Si", 0.1667, 0.6667, 0.4449], ["Si", 0.3333, 0.0, 0.4449], ["Si", 0.1667, 0.1667, 0.4449], ["Si", 0.3333, 0.5, 0.4449], ["Si", 0.5, 0.8333, 0.4449], ["Si", 0.5, 0.3333, 0.4449], ["Si", 0.6667, 0.6667, 0.4449], ["Si", 0.8333, 0.0, 0.4449], ["Si", 0.6667, 0.1667, 0.4449], ["Si", 0.8333, 0.5, 0.4449], ["Si", 0.0, 0.8333, 0.4449], ["Si", 0.0, 0.3333, 0.4449], ["C", 1.0, 0.5, 0.431], ["C", 0.1667, 0.8333, 0.431], ["C", 0.0, 0.0, 0.431], ["C", 0.1667, 0.3333, 0.431], ["C", 0.3333, 0.6667, 0.431], ["C", 0.3333, 0.1667, 0.431], ["C", 0.5, 0.5, 0.431], ["C", 0.6667, 0.8333, 0.431], ["C", 0.5, 1.0, 0.431], ["C", 0.6667, 0.3333, 0.431], ["C", 0.8333, 0.6667, 0.431], ["C", 0.8333, 0.1667, 0.431], ["Si", 1.0, 0.5, 0.3885], ["Si", 0.1667, 0.8333, 0.3885], ["Si", 0.0, 0.0, 0.3885], ["Si", 0.1667, 0.3333, 0.3885], ["Si", 0.3333, 0.6667, 0.3885], ["Si", 0.3333, 0.1667, 0.3885], ["Si", 0.5, 0.5, 0.3885], ["Si", 0.6667, 0.8333, 0.3885], ["Si", 0.5, 1.0, 0.3885], ["Si", 0.6667, 0.3333, 0.3885], ["Si", 0.8333, 0.6667, 0.3885], ["Si", 0.8333, 0.1667, 0.3885], ["C", 0.1667, 0.6667, 0.3744], ["C", 0.3333, 0.0, 0.3744], ["C", 0.1667, 0.1667, 0.3744], ["C", 0.3333, 0.5, 0.3744], ["C", 0.5, 0.8333, 0.3744], ["C", 0.5, 0.3333, 0.3744], ["C", 0.6667, 0.6667, 0.3744], ["C", 0.8333, 0.0, 0.3744], ["C", 0.6667, 0.1667, 0.3744], ["C", 0.8333, 0.5, 0.3744], ["C", 0.0, 0.8333, 0.3744], ["C", 0.0, 0.3333, 0.3744], ["H", 0.1667, 0.6667, 0.3504], ["H", 0.3333, 0.0, 0.3504], ["H", 0.1667, 0.1667, 0.3504], ["H", 0.3333, 0.5, 0.3504], ["H", 0.5, 0.8333, 0.3504], ["H", 0.5, 0.3333, 0.3504], ["H", 0.6667, 0.6667, 0.3504], ["H", 0.8333, 0.0, 0.3504], ["H", 0.6667, 0.1667, 0.3504], ["H", 0.8333, 0.5, 0.3504], ["H", 0.0, 0.8333, 0.3504], ["H", 0.0, 0.3333, 0.3504], ["Si", 0.0036, 0.5031, 0.0084], ["Si", 0.1648, 0.8371, 0.9989], ["Si", 0.0009, 0.0003, 0.0001], ["Si", 0.1735, 0.3361, 0.9997], ["Si", 0.3349, 0.6671, 0.9993], ["Si", 0.3393, 0.1698, 0.9998], ["Si", 0.5007, 0.4993, 0.0002], ["Si", 0.6658, 0.8344, 0.9974], ["Si", 0.5031, 0.0017, 0.9991], ["Si", 0.6683, 0.3311, 0.9988], ["Si", 0.8359, 0.6728, 0.9988], ["Si", 0.8381, 0.1656, 0.9977], ["C", 0.1689, 0.6715, 0.0139], ["C", 0.3345, 0.0004, 0.013], ["C", 0.1698, 0.1677, 0.0136], ["C", 0.3354, 0.5017, 0.0145], ["C", 0.5007, 0.8348, 0.0135], ["C", 0.505, 0.3347, 0.0143], ["C", 0.668, 0.6678, 0.0128], ["C", 0.8343, 0.0004, 0.0133], ["C", 0.6719, 0.1676, 0.0132], ["C", 0.8341, 0.5019, 0.0128], ["C", 0.0007, 0.8347, 0.0145], ["C", 0.0036, 0.3346, 0.0134], ["Si", 0.1678, 0.6684, 0.0571], ["Si", 0.3332, 0.0, 0.0558], ["Si", 0.1678, 0.1667, 0.056], ["Si", 0.3342, 0.5003, 0.0563], ["Si", 0.5007, 0.8337, 0.0557], ["Si", 0.5008, 0.333, 0.0562], ["Si", 0.6669, 0.6676, 0.0556], ["Si", 0.8324, 0.9994, 0.0557], ["Si", 0.6672, 0.1659, 0.0557], ["Si", 0.8324, 0.5003, 0.0569], ["Si", 0.9998, 0.834, 0.0563], ["Si", 0.0005, 0.3327, 0.057], ["C", 0.1667, 0.5, 0.0704], ["C", 0.3333, 0.8333, 0.0704], ["C", 0.1667, 1.0, 0.0704], ["C", 0.3333, 0.3333, 0.0704], ["C", 0.5, 0.6667, 0.0704], ["C", 0.5, 0.1667, 0.0704], ["C", 0.6667, 0.5, 0.0704], ["C", 0.8333, 0.8333, 0.0704], ["C", 0.6667, 1.0, 0.0704], ["C", 0.8333, 0.3333, 0.0704], ["C", 0.0, 0.6667, 0.0704], ["C", 0.0, 0.1667, 0.0704], ["Si", 0.1667, 0.5, 0.1129], ["Si", 0.3333, 0.8333, 0.1129], ["Si", 0.1667, 1.0, 0.1129], ["Si", 0.3333, 0.3333, 0.1129], ["Si", 0.5, 0.6667, 0.1129], ["Si", 0.5, 0.1667, 0.1129], ["Si", 0.6667, 0.5, 0.1129], ["Si", 0.8333, 0.8333, 0.1129], ["Si", 0.6667, 1.0, 0.1129], ["Si", 0.8333, 0.3333, 0.1129], ["Si", 0.0, 0.6667, 0.1129], ["Si", 0.0, 0.1667, 0.1129], ["C", 0.1667, 0.6667, 0.127], ["C", 0.3333, 0.0, 0.127], ["C", 0.1667, 0.1667, 0.127], ["C", 0.3333, 0.5, 0.127], ["C", 0.5, 0.8333, 0.127], ["C", 0.5, 0.3333, 0.127], ["C", 0.6667, 0.6667, 0.127], ["C", 0.8333, 0.0, 0.127], ["C", 0.6667, 0.1667, 0.127], ["C", 0.8333, 0.5, 0.127], ["C", 0.0, 0.8333, 0.127], ["C", 0.0, 0.3333, 0.127], ["Si", 0.1667, 0.6667, 0.1693], ["Si", 0.3333, 0.0, 0.1693], ["Si", 0.1667, 0.1667, 0.1693], ["Si", 0.3333, 0.5, 0.1693], ["Si", 0.5, 0.8333, 0.1693], ["Si", 0.5, 0.3333, 0.1693], ["Si", 0.6667, 0.6667, 0.1693], ["Si", 0.8333, 0.0, 0.1693], ["Si", 0.6667, 0.1667, 0.1693], ["Si", 0.8333, 0.5, 0.1693], ["Si", 0.0, 0.8333, 0.1693], ["Si", 0.0, 0.3333, 0.1693], ["C", 1.0, 0.5, 0.1833], ["C", 0.1667, 0.8333, 0.1833], ["C", 0.0, 0.0, 0.1833], ["C", 0.1667, 0.3333, 0.1833], ["C", 0.3333, 0.6667, 0.1833], ["C", 0.3333, 0.1667, 0.1833], ["C", 0.5, 0.5, 0.1833], ["C", 0.6667, 0.8333, 0.1833], ["C", 0.5, 1.0, 0.1833], ["C", 0.6667, 0.3333, 0.1833], ["C", 0.8333, 0.6667, 0.1833], ["C", 0.8333, 0.1667, 0.1833], ["Si", 1.0, 0.5, 0.2257], ["Si", 0.1667, 0.8333, 0.2257], ["Si", 0.0, 0.0, 0.2257], ["Si", 0.1667, 0.3333, 0.2257], ["Si", 0.3333, 0.6667, 0.2257], ["Si", 0.3333, 0.1667, 0.2257], ["Si", 0.5, 0.5, 0.2257], ["Si", 0.6667, 0.8333, 0.2257], ["Si", 0.5, 1.0, 0.2257], ["Si", 0.6667, 0.3333, 0.2257], ["Si", 0.8333, 0.6667, 0.2257], ["Si", 0.8333, 0.1667, 0.2257], ["C", 0.1667, 0.6667, 0.2399], ["C", 0.3333, 0.0, 0.2399], ["C", 0.1667, 0.1667, 0.2399], ["C", 0.3333, 0.5, 0.2399], ["C", 0.5, 0.8333, 0.2399], ["C", 0.5, 0.3333, 0.2399], ["C", 0.6667, 0.6667, 0.2399], ["C", 0.8333, 0.0, 0.2399], ["C", 0.6667, 0.1667, 0.2399], ["C", 0.8333, 0.5, 0.2399], ["C", 0.0, 0.8333, 0.2399], ["C", 0.0, 0.3333, 0.2399], ["H", 0.1667, 0.6667, 0.2639], ["H", 0.3333, 0.0, 0.2639], ["H", 0.1667, 0.1667, 0.2639], ["H", 0.3333, 0.5, 0.2639], ["H", 0.5, 0.8333, 0.2639], ["H", 0.5, 0.3333, 0.2639], ["H", 0.6667, 0.6667, 0.2639], ["H", 0.8333, 0.0, 0.2639], ["H", 0.6667, 0.1667, 0.2639], ["H", 0.8333, 0.5, 0.2639], ["H", 0.0, 0.8333, 0.2639], ["H", 0.0, 0.3333, 0.2639], ["Ti", 0.9995, 0.7965, 0.9354], ["O", 0.8979, 0.178, 0.9032], ["O", 0.6482, 0.3405, 0.6525], ["O", 0.0543, 0.7777, 0.7627], ["Ti", 0.6784, 0.1226, 0.803], ["O", 0.8175, 0.6585, 0.652], ["O", 0.8082, 0.961, 0.8572], ["O", 0.979, 0.6341, 0.9163], ["Ti", 0.5026, 0.1546, 0.9363], ["Ti", 0.3366, 0.8335, 0.6739], ["Ti", 0.2727, 0.0952, 0.8922], ["O", 0.6649, 0.7432, 0.8147], ["O", 0.7584, 0.3483, 0.7072], ["La", 0.3302, 0.32, 0.7388], ["Ti", 0.4781, 0.846, 0.742], ["O", 0.1282, 0.0849, 0.8636], ["O", 0.5359, 0.9135, 0.8187], ["O", 0.384, 0.4888, 0.9113], ["Ti", 0.4727, 0.2053, 0.6805], ["O", 0.0203, 0.4804, 0.801], ["O", 0.3254, 0.7706, 0.769], ["O", 0.6571, 0.8355, 0.9616], ["O", 0.5749, 0.9235, 0.8807], ["O", 0.4904, 0.4796, 0.7858], ["Ti", 0.3612, 0.1241, 0.8204], ["O", 0.4313, 0.4106, 0.8488], ["O", 0.2776, 0.2281, 0.8038], ["O", 0.1227, 0.8846, 0.8959], ["O", 0.3844, 0.1146, 0.8597], ["O", 0.5079, 0.0187, 0.9625], ["O", 0.3256, 0.5975, 0.8194], ["O", 0.7239, 0.4661, 0.8233], ["Ti", 0.7253, 0.1041, 0.8799], ["O", 0.8321, 0.1685, 0.6518], ["O", 0.1944, 0.7151, 0.8405], ["O", 0.8307, 0.8647, 0.76], ["O", 0.6726, 0.6628, 0.6965], ["O", 0.4814, 0.4809, 0.964], ["O", 0.5796, 0.6772, 0.8753], ["Ti", 0.3475, 0.4337, 0.8159], ["O", 0.5451, 0.1934, 0.8066], ["Ti", 0.0011, 0.9021, 0.7776], ["Ti", 0.9251, 0.0409, 0.7287], ["Ti", 0.6523, 0.2108, 0.7345], ["O", 0.3213, 0.1619, 0.6496], ["O", 0.279, 0.9432, 0.8065], ["O", 0.0849, 0.0803, 0.761], ["Ti", 0.8151, 0.8407, 0.6792], ["O", 0.1655, 0.171, 0.9183], ["O", 0.3433, 0.6787, 0.6523], ["O", 0.0881, 0.2084, 0.7075], ["Ti", 0.3344, 0.3436, 0.9397], ["O", 0.6614, 0.1986, 0.9071], ["O", 0.9006, 0.6258, 0.7061], ["Ti", 0.4796, 0.6301, 0.6817], ["O", 0.6945, 0.4906, 0.8866], ["O", 0.437, 0.2843, 0.9097], ["O", 0.2538, 0.6922, 0.8986], ["O", 0.1386, 0.3365, 0.7724], ["Ti", 0.1143, 0.5059, 0.8332], ["O", 0.4762, 0.9993, 0.6521], ["La", 0.4754, 0.7519, 0.9252], ["Ti", 0.9757, 0.3544, 0.7647], ["O", 0.1906, 0.8285, 0.6505], ["O", 0.7679, 0.3068, 0.7752], ["O", 0.6002, 0.0272, 0.7602], ["O", 0.6763, 0.3273, 0.9619], ["O", 0.543, 0.7287, 0.7535], ["O", 0.6769, 0.8276, 0.651], ["O", 0.1782, 0.3302, 0.9631], ["Ti", 0.975, 0.0893, 0.93], ["O", 0.1451, 0.8343, 0.9623], ["O", 0.9985, 0.9922, 0.9634], ["O", 0.9963, 0.9467, 0.7028], ["O", 0.151, 0.2901, 0.6521], ["O", 0.54, 0.2829, 0.7523], ["O", 0.3571, 0.5022, 0.706], ["Ti", 0.7318, 0.5126, 0.6847], ["O", 0.9904, 0.9861, 0.65], ["O", 0.8794, 0.2019, 0.7365], ["O", 0.9997, 0.5043, 0.6511], ["O", 0.0423, 0.5018, 0.7375], ["Ti", 0.0599, 0.1785, 0.8027], ["O", 0.7342, 0.1752, 0.8425], ["Ti", 0.624, 0.8223, 0.8483], ["O", 0.8509, 0.6832, 0.9622], ["Ti", 0.8234, 0.5395, 0.8561], ["O", 0.3188, 0.6617, 0.9638], ["O", 0.4894, 0.5183, 0.6506], ["O", 0.978, 0.5012, 0.8654], ["Ti", 0.6567, 0.6874, 0.7765], ["O", 0.769, 0.9498, 0.7049], ["Ti", 0.1228, 0.7122, 0.8822], ["Ti", 0.9622, 0.9237, 0.8648], ["O", 0.9262, 0.7367, 0.8549], ["O", 0.5377, 0.3802, 0.6982], ["Ti", 0.5148, 0.4776, 0.8846], ["O", 0.8806, 0.158, 0.7966], ["O", 0.9148, 0.9184, 0.909], ["O", 0.137, 0.3351, 0.8313], ["O", 0.2923, 0.1448, 0.7021], ["La", 0.8723, 0.3726, 0.9285], ["Ti", 0.0588, 0.6824, 0.7293], ["Ti", 0.6569, 0.4038, 0.7838], ["O", 0.3676, 0.0178, 0.9147], ["La", 0.9716, 0.3389, 0.6853], ["O", 0.4678, 0.7986, 0.701], ["Ti", 0.143, 0.1265, 0.6769], ["Ti", 0.3376, 0.805, 0.8089], ["O", 0.224, 0.7925, 0.7088], ["O", 0.7486, 0.5802, 0.7675], ["O", 0.9989, 0.978, 0.8146], ["O", 0.3603, 0.1857, 0.963], ["O", 0.8695, 0.181, 0.9615], ["O", 0.5089, 0.0929, 0.7075]]}, "definitions": "The barrier for holes is the channel's valence edge less the insulator's, and that for electrons is the insulator's conduction edge less the channel's. By our own rule, the glass's valence edge passes over one filled level for every 20 anions, which in oxides usually puts it 0.2 to 0.7 eV under the highest, and with nitrogen can put it further. Its conduction edge passes over up to as many empty levels that are spread over fewer than ten atoms.", "run_times": ["r²SCAN and HSE06 on the channel's crystal (8 atoms): 8 s on 16 vCPUs (Intel Xeon).", "melt, quench and vibrations of the glass with PET-MAD, 6 runs (103 atoms): 2,881 to 3,139 s each on 4 vCPUs (AMD EPYC).", "r²SCAN relaxation of the glass in the DFT code, 6 runs (103 atoms): 162 to 531 s each on 16 vCPUs (AMD EPYC, Intel Xeon).", "levels of the glass in the DFT code, once with HSE06 and twice with dielectric-dependent PBE0, 6 runs (103 atoms): 287 to 853 s each on 16 vCPUs (AMD EPYC, Intel Xeon).", "melt and quench of the insulator on the channel with PET-MAD, 10 runs (283 atoms): 866 to 1,458 s each on 16 vCPUs (AMD EPYC, Intel Xeon).", "r²SCAN relaxation of the stack in the DFT code, 10 runs (379 atoms): 269 to 809 s each on 16 vCPUs (Intel Xeon)."]}